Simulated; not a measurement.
{"formula": "Mn3Al10", "space_group": "P6_3/mmc", "property": "Raman spectrum", "method": {"name": "harmonic modes at Γ, from force constants by displacements in r²SCAN", "program": "The DFT code, with our own scripts for the modes and their symmetries", "known_error": "In our tests on 8 metals, half of 23 measured Raman lines were met within 2.1%, but three were 13 to 15% off."}, "notes": ["The lines' areas aren't calculated.", "Scattering by magnons is left out.", "The k-points can move a metal's low modes far: in our tests a denser mesh raised one by half in one metal, and made a large imaginary one real in another.", "The remaining notes are on the crystal's structure and ground state.", "r²SCAN can give a metal moments that are too large, or that the real one lacks, and can choose the wrong order."], "caution": "Some of these results are doubtful; see the notes after them.", "values": {"lines_allowed_by_symmetry": 16, "strongest_line_cm-1": null, "strongest_line_percent_of_area": null, "strongest_line_efficiency_1e-9_per_cm_per_sr": null, "total_efficiency_1e-9_per_cm_per_sr": null, "lines": [{"frequency_cm-1": 142, "symmetry": "E2g", "kinetic_energy_and_motion": "Mn 54%, Al 46%"}, {"frequency_cm-1": 156, "symmetry": "E1g", "kinetic_energy_and_motion": "Al 100%"}, {"frequency_cm-1": 193, "symmetry": "E1g", "kinetic_energy_and_motion": "Al 78%, Mn 22%"}, {"frequency_cm-1": 202, "symmetry": "E2g", "kinetic_energy_and_motion": "Al 68%, Mn 32%"}, {"frequency_cm-1": 220, "symmetry": "E2g", "kinetic_energy_and_motion": "Al 63%, Mn 37%"}, {"frequency_cm-1": 226, "symmetry": "A1g", "kinetic_energy_and_motion": "Al 100%"}, {"frequency_cm-1": 229, "symmetry": "E1g", "kinetic_energy_and_motion": "Al 96%"}, {"frequency_cm-1": 238, "symmetry": "E2g", "kinetic_energy_and_motion": "Al 77%, Mn 23%"}, {"frequency_cm-1": 244, "symmetry": "E1g", "kinetic_energy_and_motion": "Mn 72%, Al 28%"}, {"frequency_cm-1": 271, "symmetry": "E2g", "kinetic_energy_and_motion": "Al 63%, Mn 37%"}, {"frequency_cm-1": 283, "symmetry": "A1g", "kinetic_energy_and_motion": "Al 97%"}, {"frequency_cm-1": 287, "symmetry": "E1g", "kinetic_energy_and_motion": "Al 98%"}, {"frequency_cm-1": 291, "symmetry": "E2g", "kinetic_energy_and_motion": "Al 98%"}, {"frequency_cm-1": 302, "symmetry": "A1g", "kinetic_energy_and_motion": "Mn 91%"}, {"frequency_cm-1": 323, "symmetry": "A1g", "kinetic_energy_and_motion": "Al 93%"}, {"frequency_cm-1": 407, "symmetry": "E2g", "kinetic_energy_and_motion": "Al 85%"}], "optical_modes_by_where_symmetry_allows_them": {"Raman": "4A1g + 5E1g + 7E2g", "infrared": "4A2u + 7E1u", "neither Raman nor infrared": "A1u + 3A2g + 4B1g + 3B1u + B2g + 5B2u + 6E2u"}}, "structure": {"cell": {"a": 7.517, "c": 7.864}, "sites": [["Mn", "6h", 0.1173, 0.2346, 0.25], ["Al", "2a", 0, 0, 0], ["Al", "6h", 0.4574, 0.9148, 0.25], ["Al", "12k", 0.2041, 0.4082, 0.5632]], "relaxed_in": "r²SCAN", "starting_structure": "a calculated one from the Materials Project"}, "ground_state": {"method": "r²SCAN", "program": "dft", "energy_above_hull_meV_per_atom": 0, "magnetic_order": "antiferromagnetic"}, "notes_on_the_results": {"notes": ["In r²SCAN the crystal has no gap, so any laser would be in resonance.", "A separate calculation of its harmonic spectrum, by frozen waves, found no imaginary mode at its own wavevectors."]}, "run_times": {"this_property": ["r²SCAN finite-difference Γ-point phonons with their ground state (26 atoms, 7×7×7 k-mesh, spin-polarised): 26 min on 16 vCPUs (AMD EPYC)."]}}